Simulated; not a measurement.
{"formula": "Mg13Al14", "space_group": "Im-3m", "property": "surface energy and work function", "of": {"face": "(1 0 0)", "terminations": ["Mg5Al4, with 4 Mg at 1.59 Å beneath it as cut", "4 Mg, with 4 Al at 0.13 Å beneath it as cut"]}, "method": {"name": "r²SCAN on a slab", "program": "dft", "known_error": "In our r²SCAN tests, work functions were 0.2 eV too low on average and up to 0.7 (37 faces of 16 crystals), and five elements' mean surface energies within 21% of measurement; compounds' are untested."}, "notes": ["The surface stress is rough: in our test on one face of a metal, it went from 0.8 to 1.9 N/m with the mesh and the thickness.", "The cut breaks 24.6 Mg–Al (2.99 to 3.33 Å), 11.8 Mg–Mg (2.92 to 3.18 Å) and 7.9 Al–Al (2.78 Å) bonds per nm², for the two new faces together.", "The slab's two sides differ, so its energy and stress are their means, and any pair of numbers is in the order of the terminations.", "The slab is bare and stoichiometric. A learned potential (PET-OMat) chose its cut and starting positions, from which r²SCAN relaxed it, with its middle held. A reconstruction may have been missed, and no other thickness was tried.", "The remaining notes are on the crystal's structure and ground state.", "A real form can lie above another if it is made at high pressure or temperature. DFT can also misrank two forms, as r²SCAN puts rutile above anatase, and hcp Co above bcc."], "caution": "Some of these results are doubtful; see the notes after them.", "structure": {"cell": {"a": 10.09}, "sites": [["Mg", "2a", 0, 0, 0], ["Mg", "24h", 0, 0.3425, 0.3425], ["Al", "12e", 0.3037, 0, 0], ["Al", "16f", 0.1709, 0.1709, 0.1709]], "relaxed_in": "r²SCAN", "starting_structure": "a calculated one from the Materials Project", "slab": {"atoms": 81, "thickness_A": 15.1, "surface_cell": {"a": 10.09, "b": 10.09, "gamma": 90.0}}}, "values": {"mean_surface_energy_J_per_m2": 0.84, "work_function_eV": [3.62, 3.76], "mean_tensile_surface_stress_averaged_over_directions_N_per_m": 0.9, "outer_atoms_move_out_from_slab_middle_A": [{"Al": -0.28, "Mg": {"least": -0.19, "greatest": 0.3}}, {"Mg": -0.06}]}, "ground_state": {"method": "r²SCAN", "program": "dft", "energy_above_hull_meV_per_atom": 101, "magnetic_order": "none"}, "notes_on_the_results": {"notes": ["Relaxed in a learned potential, the crystal itself gains a little by distorting, which may have lowered this surface energy by up to 0.08 J/m².", "Another cut of this face gives 0.88 J/m².", "The remaining notes are on the crystal's structure and ground state.", "Another structure of this formula, one built by analogy with a form of Ca₁₃Al₁₄, in space group C2/m, lies 46 meV per atom below the crystal."]}, "run_times": {"this_property": ["The learned potential PET-OMat, first guess at the structure, which DFT may not use (27 atoms): 13 s on 4 vCPUs (AMD EPYC).", "The learned potential PET-OMat, screening and relaxations of candidate slabs, 5 runs: from 1.9 min (at most 112 atoms, 1 face) to 5.8 min (at most 112 atoms, 6 faces) on 16 vCPUs, summing to 15 min.", "r²SCAN relaxation in a fixed cell, 6 runs (cell with vacuum): from 42 s (81 atoms, 16 k-points, 4 steps) to 2.9 min (108 atoms, 16 k-points, 6 steps) on 16 vCPUs (AMD EPYC), summing to 9.6 min.", "r²SCAN single point, 9 runs: from 32 s (27 atoms, 468 k-points) to 3.5 min (108 atoms, 36 k-points, cell with vacuum) on 16 vCPUs (AMD EPYC), summing to 13 min.", "Together these used 10 vCPU-hours.", "These runs were for 6 cuts of its faces together."]}}